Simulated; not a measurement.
{"formula": "ScHfFe2", "space_group": "Fm-3m", "property": "magnetic moments under pressure", "method": {"name": "r²SCAN, from cells of slightly less and more volume with the shape and atoms relaxed, at 0 K", "program": "dft", "known_error": "In our tests of r²SCAN on three strongly magnetic metals, the net moment's fall with pressure was within 12% of the measured one in two of them, but three times too small in YFe₂, and in 29 crystals whose d ln m/d ln V was 1 or more, another meta-GGA found no magnetic order in half, and typically differed by a factor of two in the rest."}, "notes": ["The values leave out spin–orbit coupling.", "The remaining notes are on the crystal's structure and ground state.", "r²SCAN puts the magnetic metals Cr, Fe and Co too low in energy beside many of their compounds, so one that has been made can seem unstable, most of all where that element is among its competing phases.", "r²SCAN can give a metal moments that are too large, or that the real one lacks, and can choose the wrong order."], "caution": "Some of these results are doubtful; see the notes after them.", "structure": {"cell": {"a": 6.343}, "sites": [["Sc", "4a", 0, 0, 0], ["Hf", "4b", 0.5, 0.5, 0.5], ["Fe", "8c", 0.25, 0.25, 0.25]], "relaxed_in": "r²SCAN", "starting_structure": "a calculated one from the Alexandria database"}, "values": {"log_moment_slope_with_log_volume": 1.91, "hydrostatic_bulk_modulus_GPa": 103}, "ground_state": {"method": "r²SCAN", "program": "dft", "energy_above_hull_meV_per_atom": 214, "magnetic_order": "antiferromagnetic"}, "notes_on_the_results": {"notes": ["With 2% less and more volume (steps of 0.02 in ln V), and the shape and atoms relaxed, in the same magnetic order, the pressure changes by +2.14 and −1.96 GPa, which is a bulk modulus of 103 GPa.", "The integral of the spin density's size, which is 1.25 μB per atom, changes by −3.89% when squeezed and by +3.73% when stretched, so d ln m/d ln V is 1.91.", "Its elastic constants didn't settle whether the structure is mechanically stable, and these results are for it with its symmetry kept.", "The remaining notes are on the crystal's structure and ground state.", "In its magnetic order, a distortion strains the crystal by up to 0.3%, which is averaged out in the structure that is given."]}, "run_times": {"this_property": ["r²SCAN relaxation in a fixed cell, 5 runs (8 atoms, 720 k-points, spin-polarised, 1 step): 10 to 12 s each on 16 vCPUs (AMD EPYC), summing to 55 s."]}}